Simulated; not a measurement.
{"formula": "ScMoAl", "space_group": "Imma", "property": "orbital make-up of the electronic states", "method": {"name": "r²SCAN, with Löwdin's projections of the states", "program": "our DFT code", "known_error": "In our tests on 61 crystals, our DFT code and VASP agreed within 0.05 eV on a centre and 1 point on a share nine times in ten, but another choice of orbitals often changes a share by 10 to 60% of itself, and typically moves a centre by 0.1 eV, or by 0.3 for an early metal's d and 0.7 for a metal's p."}, "notes": ["Our DFT code projects the states on free atoms' orbitals, made orthogonal by Löwdin's method, and our own script averages over energy, so counts and shares are approximate.", "A shell's centre is the mean energy of the middle 80% of its filled states, over all its element's atoms, and its marks are the means around their 10% and 90% points. Its count includes its share of the bonds, so a formally empty shell has one too.", "Energies are from the Fermi level, and states are counted down to −17 eV. A shell may have gaps between its marks, so its centre is a mean and needn't be a level. Weight in a distant band can pull a mark far out, and the centre too.", "Densities of states are of both spins, and are converged to about 5%, except beside narrow peaks and in dips. Those at the Fermi level are averaged over about 0.1 eV, so beside a steep edge they take in its tail.", "The rest of the states lies in shells that aren't named, such as most elements' outer s, or in no orbital, as between the atoms. Most metals' empty p shells aren't projected on, so their neighbours' counts and shares take in part of that weight.", "The d shell of Sc is wide enough to take in part of the neighbours' states, so its weight in the filled states and at the Fermi level can be too high."], "structure": {"cell": {"a": 5.192, "b": 5.367, "c": 7.738}, "sites": [["Sc", "4e", 0, 0.25, 0.6178], ["Mo", "4c", 0.25, 0.25, 0.25], ["Al", "4a", 0, 0, 0]], "relaxed_in": "r²SCAN", "starting_structure": "a calculated one from the Alexandria database"}, "values": {"filled_shells": {"Sc 3d": {"electrons_per_atom": 1.7, "centre_eV": -1.59, "lower_mark_eV": -4.0, "upper_mark_eV": -0.3}, "Mo 4d": {"electrons_per_atom": 5.5, "centre_eV": -2.02, "lower_mark_eV": -3.9, "upper_mark_eV": -0.6}, "Al 3p": {"electrons_per_atom": 2.4, "centre_eV": -2.8, "lower_mark_eV": -5.7, "upper_mark_eV": -0.9}}, "states_at_the_fermi_level_per_eV_per_atom": 0.69, "mean_states_per_eV_per_atom_in_ranges_from_the_fermi_level": {"−1.5 to 0 eV": 0.84, "−0.3 to 0 eV": 0.58, "0 to 0.3 eV": 0.81, "0 to 1.5 eV": 0.85}, "shares_at_the_fermi_level_percent": {"Mo 4d": 45, "Sc 3d": 36, "Al 3p": 8, "the rest": 11}, "states_at_the_fermi_level_per_eV_per_atom_of_its_element": {"Sc 3d": 0.74, "Mo 4d": 0.94, "Al 3p": 0.16}}, "ground_state": {"method": "r²SCAN", "program": "our DFT code", "energy_above_hull_meV_per_atom": 29, "magnetic_order": "none"}, "notes_on_the_results": {"notes": ["Within 1.5 eV of the Fermi level the density of states, per eV and atom and averaged over about 0.1 eV, is highest (1.20) at −0.85 eV. Within 1.5 eV of the Fermi level it is lowest (0.49) at −0.30 eV."]}, "run_times": {"this_property": ["Our DFT code, r²SCAN single point with density of states (6 atoms, 9×9×9 k-mesh, 17×17×17 k-mesh for the density of states): 16 s on 16 vCPUs (AMD EPYC)."]}}